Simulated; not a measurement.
{"series": "Atoms on a site of Mo, in monolayer MoS₂", "what_changes": "what is put in", "about": "These values are gathered from the members' own records, and the series may have further members that aren't given here. A pair of members is compared in the methods that have both. The methods disagree on it if two put it in opposite orders, each by more than any stated margin, and it's otherwise too close to tell if one is within that margin. Signs are counted likewise. A percentage is null where the mean size is within the margin. Agreement between methods doesn't show that they're right.", "quantities": [{"quantity": "the neutral defect's formation energy, with every element from its own phase, in eV", "methods_and_checks": ["Plane-wave DFT, of single defects or pairs in free-standing monolayers, in cells of 72 to 252 sites at Γ, with no spin–orbit coupling. Each charge's lowest shape and spin was searched for, and charged cells are corrected to a lone defect. HSE06, r²SCAN+rVV10 and rev-vdW-DF2 are relaxed on their own lattices. The screened hybrid, whose exact exchange follows the sheet's screening, is a single point on HSE06's structure. X_Y is X on a site of Y, v a vacancy, ad an adatom and i an interstitial. The levels missed their lab check, by about 15% of the gap against 12 that were measured on substrates, and ordered those no better than chance. HSE06's type of doping was right in 24 of 26 cases. No formation energy was checked against a measurement."], "members": [{"member": "v_Mo", "note": "At the charge 0, r²SCAN+rVV10 has another shape or spin than HSE06, and rev-vdW-DF2 starts from that.", "HSE06": 8.03, "r²SCAN+rVV10": 7.51, "rev-vdW-DF2": 7.11}, {"member": "Li_Mo", "HSE06": 5.25, "r²SCAN+rVV10": 4.64, "rev-vdW-DF2": 4.48}, {"member": "Be_Mo", "HSE06": 5.15, "r²SCAN+rVV10": 4.74, "rev-vdW-DF2": 4.65}, {"member": "B_Mo", "HSE06": 5.67, "r²SCAN+rVV10": 5.3, "rev-vdW-DF2": 5.1}, {"member": "C_Mo", "HSE06": 8.03, "r²SCAN+rVV10": 7.79, "rev-vdW-DF2": 7.39}, {"member": "N_Mo", "HSE06": 8.83, "r²SCAN+rVV10": 8.23, "rev-vdW-DF2": 7.78}, {"member": "Na_Mo", "HSE06": 6.41, "r²SCAN+rVV10": 5.56, "rev-vdW-DF2": 5.55}, {"member": "Mg_Mo", "note": "At the charge 0, r²SCAN+rVV10 has another shape or spin than HSE06, and rev-vdW-DF2 starts from that.", "HSE06": 4.17, "r²SCAN+rVV10": 3.59, "rev-vdW-DF2": 3.64}, {"member": "Al_Mo", "HSE06": 3.44, "r²SCAN+rVV10": 3.18, "rev-vdW-DF2": 3.29}, {"member": "Si_Mo", "HSE06": 4.42, "r²SCAN+rVV10": 4.18, "rev-vdW-DF2": 4.21}, {"member": "P_Mo", "HSE06": 5.62, "r²SCAN+rVV10": 5.34, "rev-vdW-DF2": 5.17}, {"member": "S_Mo", "HSE06": 7.17, "r²SCAN+rVV10": 6.52, "rev-vdW-DF2": 6.11}, {"member": "K_Mo", "note": "At the charge 0 the same atoms were 1.2 eV lower as another defect, in HSE06, which isn't counted.", "HSE06": 8.33, "r²SCAN+rVV10": 7.32, "rev-vdW-DF2": 7.15}, {"member": "Ca_Mo", "HSE06": 3.78, "r²SCAN+rVV10": 2.97, "rev-vdW-DF2": 3.0}, {"member": "Sc_Mo", "HSE06": 0.71, "r²SCAN+rVV10": 0.33, "rev-vdW-DF2": 0.53}, {"member": "Ti_Mo", "HSE06": -0.01, "r²SCAN+rVV10": -0.21, "rev-vdW-DF2": -0.04}, {"member": "V_Mo", "note": "Its reservoir is a metal that HSE06 suits poorly.", "HSE06": 0.28, "r²SCAN+rVV10": 0.21, "rev-vdW-DF2": 0.31}, {"member": "Cr_Mo", "note": "Its reservoir is a metal that HSE06 suits poorly.", "HSE06": 1.83, "r²SCAN+rVV10": 1.13, "rev-vdW-DF2": 0.77}, {"member": "Fe_Mo", "note": "Its reservoir is a metal that HSE06 suits poorly.", "HSE06": 3.74, "r²SCAN+rVV10": 3.54, "rev-vdW-DF2": 3.0}, {"member": "Co_Mo", "note": "Its reservoir is a metal that HSE06 suits poorly.", "HSE06": 4.47, "r²SCAN+rVV10": 4.21, "rev-vdW-DF2": 4.04}, {"member": "Ni_Mo", "note": "Its reservoir is a metal that HSE06 suits poorly.", "HSE06": 5.03, "r²SCAN+rVV10": 4.65, "rev-vdW-DF2": 4.57}, {"member": "Cu_Mo", "HSE06": 6.47, "r²SCAN+rVV10": 6.02, "rev-vdW-DF2": 6.11}, {"member": "Zn_Mo", "HSE06": 5.86, "r²SCAN+rVV10": 5.42, "rev-vdW-DF2": 5.44}, {"member": "Ga_Mo", "HSE06": 5.06, "r²SCAN+rVV10": 4.75, "rev-vdW-DF2": 4.91}, {"member": "Ge_Mo", "HSE06": 5.69, "r²SCAN+rVV10": 5.39, "rev-vdW-DF2": 5.22}, {"member": "As_Mo", "HSE06": 6.15, "r²SCAN+rVV10": 5.79, "rev-vdW-DF2": 5.53}, {"member": "Sr_Mo", "HSE06": 5.0, "r²SCAN+rVV10": 4.16, "rev-vdW-DF2": 4.19}, {"member": "Y_Mo", "HSE06": 1.39, "r²SCAN+rVV10": 0.93, "rev-vdW-DF2": 1.13}, {"member": "Zr_Mo", "HSE06": -0.15, "r²SCAN+rVV10": -0.41, "rev-vdW-DF2": -0.19}, {"member": "Nb_Mo", "HSE06": -0.33, "r²SCAN+rVV10": -0.38, "rev-vdW-DF2": -0.22}, {"member": "Ru_Mo", "note": "Its reservoir is a metal that HSE06 suits poorly.", "HSE06": 2.83, "r²SCAN+rVV10": 3.01, "rev-vdW-DF2": 2.93}, {"member": "Rh_Mo", "note": "Its reservoir is a metal that HSE06 suits poorly.", "HSE06": 4.01, "r²SCAN+rVV10": 4.07, "rev-vdW-DF2": 4.01}, {"member": "Pd_Mo", "note": "Its reservoir is a metal that HSE06 suits poorly.", "HSE06": 5.36, "r²SCAN+rVV10": 5.14, "rev-vdW-DF2": 5.0}, {"member": "Ag_Mo", "HSE06": 7.56, "r²SCAN+rVV10": 6.97, "rev-vdW-DF2": 6.77}, {"member": "In_Mo", "HSE06": 5.67, "r²SCAN+rVV10": 5.13, "rev-vdW-DF2": 5.48}, {"member": "Sn_Mo", "HSE06": 5.69, "r²SCAN+rVV10": 5.26, "rev-vdW-DF2": 5.36}, {"member": "Sb_Mo", "HSE06": 6.12, "r²SCAN+rVV10": 5.78, "rev-vdW-DF2": 5.68}, {"member": "Ba_Mo", "note": "At the charge 0 the same atoms were 1.9 eV lower as another defect, in HSE06, which isn't counted.", "HSE06": 6.21, "r²SCAN+rVV10": 5.36, "rev-vdW-DF2": 5.34}, {"member": "La_Mo", "HSE06": 2.87, "r²SCAN+rVV10": 2.39, "rev-vdW-DF2": 2.56}, {"member": "Lu_Mo", "HSE06": 1.24, "r²SCAN+rVV10": 0.66, "rev-vdW-DF2": 0.97}, {"member": "Hf_Mo", "HSE06": -0.07, "r²SCAN+rVV10": -0.37, "rev-vdW-DF2": -0.13}, {"member": "Ta_Mo", "HSE06": -0.32, "r²SCAN+rVV10": -0.35, "rev-vdW-DF2": -0.19}, {"member": "W_Mo", "HSE06": 0.16, "r²SCAN+rVV10": 0.21, "rev-vdW-DF2": 0.17}, {"member": "Re_Mo", "note": "Its reservoir is a metal that HSE06 suits poorly. The defect overlaps its images, so this value depends on the cell's size. In r²SCAN+rVV10 it moves by +0.14 eV from Γ to the zone's boundary.", "HSE06": 1.9, "r²SCAN+rVV10": 1.94, "rev-vdW-DF2": 1.92}, {"member": "Os_Mo", "note": "Its reservoir is a metal that HSE06 suits poorly.", "HSE06": 3.3, "r²SCAN+rVV10": 3.44, "rev-vdW-DF2": 3.32}, {"member": "Ir_Mo", "note": "Its reservoir is a metal that HSE06 suits poorly.", "HSE06": 4.28, "r²SCAN+rVV10": 4.37, "rev-vdW-DF2": 4.26}, {"member": "Pt_Mo", "note": "Its reservoir is a metal that HSE06 suits poorly.", "HSE06": 5.09, "r²SCAN+rVV10": 4.97, "rev-vdW-DF2": 4.87}, {"member": "Au_Mo", "note": "At the charge 0, r²SCAN+rVV10 has another shape or spin than HSE06, and rev-vdW-DF2 starts from that.", "HSE06": 7.59, "r²SCAN+rVV10": 7.09, "rev-vdW-DF2": 6.92}, {"member": "Hg_Mo", "HSE06": 7.82, "r²SCAN+rVV10": 7.39, "rev-vdW-DF2": 7.33}, {"member": "Tl_Mo", "HSE06": 7.59, "r²SCAN+rVV10": 7.05, "rev-vdW-DF2": 7.2}, {"member": "Pb_Mo", "note": "At the charge 0 the same atoms were 0.2 eV lower as another defect, in HSE06, which isn't counted.", "HSE06": 7.33, "r²SCAN+rVV10": 6.75, "rev-vdW-DF2": 6.78}, {"member": "Bi_Mo", "HSE06": 6.98, "r²SCAN+rVV10": 6.42, "rev-vdW-DF2": 6.24}], "agreement": {"margin": 0.1, "all methods": {"on_each_member's_sign": {"agree": 50, "disagree": 0, "too_close_to_tell": 2}, "on_each_pair's_order": {"agree": 1237, "disagree": 26, "too_close_to_tell": 63}}, "r²SCAN+rVV10 against HSE06": {"on_each_member's_sign": {"agree": 50, "disagree": 0, "too_close_to_tell": 2}, "on_each_pair's_order": {"agree": 1256, "disagree": 13, "too_close_to_tell": 57}, "mean_difference": -0.377, "mean_absolute_difference_as_percent_of_the_mean_size": 8.8, "mean_absolute_difference_in_changes_between_members_as_percent_of_their_mean_size": 10.4}, "rev-vdW-DF2 against HSE06": {"on_each_member's_sign": {"agree": 50, "disagree": 0, "too_close_to_tell": 2}, "on_each_pair's_order": {"agree": 1247, "disagree": 16, "too_close_to_tell": 63}, "mean_difference": -0.423, "mean_absolute_difference_as_percent_of_the_mean_size": 9.7, "mean_absolute_difference_in_changes_between_members_as_percent_of_their_mean_size": 13.5}}}, {"quantity": "the (+1/0) level, in eV above the middle of each method's own gap", "methods_and_checks": ["Plane-wave DFT, of single defects or pairs in free-standing monolayers, in cells of 72 to 252 sites at Γ, with no spin–orbit coupling. Each charge's lowest shape and spin was searched for, and charged cells are corrected to a lone defect. HSE06, r²SCAN+rVV10 and rev-vdW-DF2 are relaxed on their own lattices. The screened hybrid, whose exact exchange follows the sheet's screening, is a single point on HSE06's structure. X_Y is X on a site of Y, v a vacancy, ad an adatom and i an interstitial. The levels missed their lab check, by about 15% of the gap against 12 that were measured on substrates, and ordered those no better than chance. HSE06's type of doping was right in 24 of 26 cases. No formation energy was checked against a measurement."], "members": [{"member": "v_Mo", "note": "HSE06's gap is 2.22 eV. At the charge +1, r²SCAN+rVV10 has another shape or spin than HSE06, and rev-vdW-DF2 starts from that. At the charge 0, r²SCAN+rVV10 has another shape or spin than HSE06, and rev-vdW-DF2 starts from that.", "HSE06": -1.08, "screened hybrid": -1.03, "r²SCAN+rVV10": -0.93, "rev-vdW-DF2": -0.92}, {"member": "Li_Mo", "note": "HSE06's gap is 2.22 eV.", "HSE06": -0.86, "screened hybrid": -0.83, "r²SCAN+rVV10": -0.82, "rev-vdW-DF2": -0.78}, {"member": "Be_Mo", "note": "HSE06's gap is 2.22 eV.", "HSE06": -0.91, "screened hybrid": -0.86, "r²SCAN+rVV10": -0.83, "rev-vdW-DF2": -0.79}, {"member": "B_Mo", "note": "HSE06's gap is 2.22 eV.", "HSE06": -0.87, "screened hybrid": -0.86, "r²SCAN+rVV10": -0.88, "rev-vdW-DF2": -0.87}, {"member": "C_Mo", "note": "HSE06's gap is 2.22 eV.", "HSE06": -0.91, "screened hybrid": -0.85, "r²SCAN+rVV10": -0.82, "rev-vdW-DF2": -0.85}, {"member": "N_Mo", "note": "HSE06's gap is 2.22 eV.", "HSE06": -0.86, "screened hybrid": -0.81, "r²SCAN+rVV10": -0.79, "rev-vdW-DF2": -0.74}, {"member": "Na_Mo", "note": "HSE06's gap is 2.22 eV.", "HSE06": -0.89, "screened hybrid": -0.86, "r²SCAN+rVV10": -0.85, "rev-vdW-DF2": -0.81}, {"member": "Mg_Mo", "note": "HSE06's gap is 2.22 eV. At the charge 0, r²SCAN+rVV10 has another shape or spin than HSE06, and rev-vdW-DF2 starts from that.", "HSE06": -0.94, "screened hybrid": -0.91, "r²SCAN+rVV10": -0.91, "rev-vdW-DF2": -0.87}, {"member": "Al_Mo", "note": "HSE06's gap is 2.22 eV.", "HSE06": -1.07, "screened hybrid": -1.04, "r²SCAN+rVV10": -1.02, "rev-vdW-DF2": -0.94}, {"member": "Si_Mo", "note": "HSE06's gap is 2.22 eV. At the charge +1, r²SCAN+rVV10 has another shape or spin than HSE06, and rev-vdW-DF2 starts from that.", "HSE06": -0.98, "screened hybrid": -1.0, "r²SCAN+rVV10": -0.96, "rev-vdW-DF2": -0.9}, {"member": "P_Mo", "note": "HSE06's gap is 2.22 eV.", "HSE06": -0.81, "screened hybrid": -0.76, "r²SCAN+rVV10": -0.79, "rev-vdW-DF2": -0.84}, {"member": "S_Mo", "note": "HSE06's gap is 2.22 eV.", "HSE06": -0.83, "screened hybrid": -0.82, "r²SCAN+rVV10": -0.85, "rev-vdW-DF2": -0.9}, {"member": "K_Mo", "note": "HSE06's gap is 2.22 eV. At the charge +1 the same atoms were 2.6 eV lower as another defect, in HSE06, which isn't counted. At the charge 0 the same atoms were 1.2 eV lower as another defect, in HSE06, which isn't counted.", "HSE06": -0.86, "screened hybrid": -0.85, "r²SCAN+rVV10": -0.84, "rev-vdW-DF2": -0.8}, {"member": "Ca_Mo", "note": "HSE06's gap is 2.22 eV.", "HSE06": -1.06, "screened hybrid": -1.04, "r²SCAN+rVV10": -1.02, "rev-vdW-DF2": -0.97}, {"member": "Sc_Mo", "note": "HSE06's gap is 2.22 eV. At the charge +1, r²SCAN+rVV10 has another shape or spin than HSE06, and rev-vdW-DF2 starts from that.", "HSE06": -1.13, "screened hybrid": -1.1, "r²SCAN+rVV10": -1.05, "rev-vdW-DF2": -1.01}, {"member": "Ti_Mo", "note": "HSE06's gap is 2.22 eV.", "HSE06": -1.13, "screened hybrid": -1.1, "r²SCAN+rVV10": -1.08, "rev-vdW-DF2": -1.09}, {"member": "V_Mo", "note": "HSE06's gap is 2.22 eV.", "HSE06": -1.21, "screened hybrid": -1.19, "r²SCAN+rVV10": -1.14}, {"member": "Cr_Mo", "note": "HSE06's gap is 2.22 eV.", "HSE06": -1.25, "screened hybrid": -1.25, "r²SCAN+rVV10": -1.16}, {"member": "Fe_Mo", "note": "HSE06's gap is 2.22 eV.", "HSE06": -0.88, "screened hybrid": -0.62, "r²SCAN+rVV10": -0.5, "rev-vdW-DF2": -0.4}, {"member": "Co_Mo", "note": "HSE06's gap is 2.22 eV.", "HSE06": -0.71, "r²SCAN+rVV10": -0.62, "rev-vdW-DF2": -0.54}, {"member": "Ni_Mo", "note": "HSE06's gap is 2.22 eV.", "HSE06": -0.75, "screened hybrid": -0.71, "r²SCAN+rVV10": -0.71, "rev-vdW-DF2": -0.69}, {"member": "Cu_Mo", "note": "HSE06's gap is 2.22 eV.", "HSE06": -0.82, "screened hybrid": -0.78, "r²SCAN+rVV10": -0.72, "rev-vdW-DF2": -0.54}, {"member": "Zn_Mo", "note": "HSE06's gap is 2.22 eV.", "HSE06": -0.86, "screened hybrid": -0.83, "r²SCAN+rVV10": -0.81, "rev-vdW-DF2": -0.77}, {"member": "Ga_Mo", "note": "HSE06's gap is 2.22 eV.", "HSE06": -1.01, "screened hybrid": -0.96, "r²SCAN+rVV10": -0.94, "rev-vdW-DF2": -0.87}, {"member": "Ge_Mo", "note": "HSE06's gap is 2.22 eV. At the charge +1, r²SCAN+rVV10 has another shape or spin than HSE06, and rev-vdW-DF2 starts from that.", "HSE06": -0.8, "screened hybrid": -0.77, "r²SCAN+rVV10": -0.8, "rev-vdW-DF2": -0.88}, {"member": "As_Mo", "note": "HSE06's gap is 2.22 eV.", "HSE06": -0.85, "screened hybrid": -0.83, "r²SCAN+rVV10": -0.84, "rev-vdW-DF2": -0.86}, {"member": "Sr_Mo", "note": "HSE06's gap is 2.22 eV.", "HSE06": -1.0, "screened hybrid": -0.97, "r²SCAN+rVV10": -0.97, "rev-vdW-DF2": -0.9}, {"member": "Y_Mo", "note": "HSE06's gap is 2.22 eV.", "HSE06": -1.14, "screened hybrid": -1.11, "r²SCAN+rVV10": -1.05, "rev-vdW-DF2": -1.01}, {"member": "Zr_Mo", "note": "HSE06's gap is 2.22 eV.", "HSE06": -1.14, "screened hybrid": -1.11, "r²SCAN+rVV10": -1.1, "rev-vdW-DF2": -1.11}, {"member": "Nb_Mo", "note": "HSE06's gap is 2.22 eV. At the charge +1, r²SCAN+rVV10 has another shape or spin than HSE06, and rev-vdW-DF2 starts from that.", "HSE06": -1.3, "screened hybrid": -1.25, "r²SCAN+rVV10": -1.17, "rev-vdW-DF2": -1.14}, {"member": "Ru_Mo", "note": "HSE06's gap is 2.22 eV.", "HSE06": -0.21, "screened hybrid": -0.12, "r²SCAN+rVV10": -0.15, "rev-vdW-DF2": -0.2}, {"member": "Rh_Mo", "note": "HSE06's gap is 2.22 eV.", "HSE06": -0.28, "screened hybrid": -0.31, "r²SCAN+rVV10": -0.35, "rev-vdW-DF2": -0.27}, {"member": "Pd_Mo", "note": "HSE06's gap is 2.22 eV.", "HSE06": -0.59, "screened hybrid": -0.57, "r²SCAN+rVV10": -0.59, "rev-vdW-DF2": -0.6}, {"member": "Ag_Mo", "note": "HSE06's gap is 2.22 eV.", "HSE06": -0.62, "screened hybrid": -0.59, "r²SCAN+rVV10": -0.6, "rev-vdW-DF2": -0.57}, {"member": "In_Mo", "note": "HSE06's gap is 2.22 eV. At the charge +1, r²SCAN+rVV10 has another shape or spin than HSE06, and rev-vdW-DF2 starts from that.", "HSE06": -0.95, "screened hybrid": -0.93, "r²SCAN+rVV10": -0.91, "rev-vdW-DF2": -0.79}, {"member": "Sn_Mo", "note": "HSE06's gap is 2.22 eV.", "HSE06": -0.72, "screened hybrid": -0.7, "r²SCAN+rVV10": -0.72, "rev-vdW-DF2": -0.78}, {"member": "Sb_Mo", "note": "HSE06's gap is 2.22 eV.", "HSE06": -0.87, "screened hybrid": -0.84, "r²SCAN+rVV10": -0.86, "rev-vdW-DF2": -0.89}, {"member": "Ba_Mo", "note": "HSE06's gap is 2.22 eV. At the charge +1 the same atoms were 2.1 eV lower as another defect, in HSE06, which isn't counted. At the charge 0 the same atoms were 1.9 eV lower as another defect, in HSE06, which isn't counted.", "HSE06": -0.8, "screened hybrid": -0.77, "r²SCAN+rVV10": -0.79, "rev-vdW-DF2": -0.75}, {"member": "La_Mo", "note": "HSE06's gap is 2.22 eV.", "HSE06": -1.05, "screened hybrid": -1.0, "r²SCAN+rVV10": -0.97, "rev-vdW-DF2": -0.94}, {"member": "Lu_Mo", "note": "HSE06's gap is 2.22 eV. At the charge +1, r²SCAN+rVV10 has another shape or spin than HSE06, and rev-vdW-DF2 starts from that.", "HSE06": -1.14, "screened hybrid": -1.11, "r²SCAN+rVV10": -1.05, "rev-vdW-DF2": -1.01}, {"member": "Hf_Mo", "note": "HSE06's gap is 2.22 eV.", "HSE06": -1.12, "screened hybrid": -1.1, "r²SCAN+rVV10": -1.08, "rev-vdW-DF2": -1.1}, {"member": "Ta_Mo", "note": "HSE06's gap is 2.22 eV. At the charge +1, r²SCAN+rVV10 has another shape or spin than HSE06, and rev-vdW-DF2 starts from that.", "HSE06": -1.28, "screened hybrid": -1.24, "r²SCAN+rVV10": -1.17, "rev-vdW-DF2": -1.14}, {"member": "W_Mo", "note": "No such level was found in or near the gap."}, {"member": "Re_Mo", "note": "HSE06's gap is 2.22 eV. The defect overlaps its images, so this value depends on the cell's size. In r²SCAN+rVV10 it moves by +0.13 eV from Γ to the zone's boundary.", "HSE06": 0.44, "screened hybrid": 0.46, "r²SCAN+rVV10": 0.36, "rev-vdW-DF2": 0.36}, {"member": "Os_Mo", "note": "HSE06's gap is 2.22 eV.", "HSE06": -0.09, "screened hybrid": -0.02, "r²SCAN+rVV10": -0.06, "rev-vdW-DF2": -0.12}, {"member": "Ir_Mo", "note": "HSE06's gap is 2.22 eV.", "HSE06": -0.09, "screened hybrid": -0.07, "r²SCAN+rVV10": -0.13, "rev-vdW-DF2": -0.1}, {"member": "Pt_Mo", "note": "HSE06's gap is 2.22 eV.", "HSE06": -0.54, "screened hybrid": -0.53, "r²SCAN+rVV10": -0.56, "rev-vdW-DF2": -0.58}, {"member": "Au_Mo", "note": "HSE06's gap is 2.22 eV. At the charge 0, r²SCAN+rVV10 has another shape or spin than HSE06, and rev-vdW-DF2 starts from that.", "HSE06": -0.49, "screened hybrid": -0.45, "r²SCAN+rVV10": -0.48, "rev-vdW-DF2": -0.44}, {"member": "Hg_Mo", "note": "HSE06's gap is 2.22 eV.", "HSE06": -0.7, "screened hybrid": -0.68, "r²SCAN+rVV10": -0.68}, {"member": "Tl_Mo", "note": "HSE06's gap is 2.22 eV.", "HSE06": -0.9, "screened hybrid": -0.87, "r²SCAN+rVV10": -0.86, "rev-vdW-DF2": -0.75}, {"member": "Pb_Mo", "note": "HSE06's gap is 2.22 eV. At the charge 0 the same atoms were 0.2 eV lower as another defect, in HSE06, which isn't counted.", "HSE06": -0.69, "screened hybrid": -0.66, "r²SCAN+rVV10": -0.71, "rev-vdW-DF2": -0.78}, {"member": "Bi_Mo", "note": "HSE06's gap is 2.22 eV.", "HSE06": -0.85, "screened hybrid": -0.82, "r²SCAN+rVV10": -0.83, "rev-vdW-DF2": -0.86}]}, {"quantity": "the (0/-1) level, in eV above the middle of each method's own gap", "methods_and_checks": ["Plane-wave DFT, of single defects or pairs in free-standing monolayers, in cells of 72 to 252 sites at Γ, with no spin–orbit coupling. Each charge's lowest shape and spin was searched for, and charged cells are corrected to a lone defect. HSE06, r²SCAN+rVV10 and rev-vdW-DF2 are relaxed on their own lattices. The screened hybrid, whose exact exchange follows the sheet's screening, is a single point on HSE06's structure. X_Y is X on a site of Y, v a vacancy, ad an adatom and i an interstitial. The levels missed their lab check, by about 15% of the gap against 12 that were measured on substrates, and ordered those no better than chance. HSE06's type of doping was right in 24 of 26 cases. No formation energy was checked against a measurement."], "members": [{"member": "v_Mo", "note": "HSE06's gap is 2.22 eV. At the charge 0, r²SCAN+rVV10 has another shape or spin than HSE06, and rev-vdW-DF2 starts from that.", "HSE06": 0.07, "screened hybrid": 0.12, "r²SCAN+rVV10": 0.1, "rev-vdW-DF2": 0.19}, {"member": "Li_Mo", "note": "HSE06's gap is 2.22 eV.", "HSE06": 0.08, "screened hybrid": 0.09, "r²SCAN+rVV10": 0.07, "rev-vdW-DF2": 0.11}, {"member": "Be_Mo", "note": "HSE06's gap is 2.22 eV.", "HSE06": 0.15, "screened hybrid": 0.17, "r²SCAN+rVV10": 0.17, "rev-vdW-DF2": 0.21}, {"member": "B_Mo", "note": "HSE06's gap is 2.22 eV.", "HSE06": 0.06, "screened hybrid": 0.11, "r²SCAN+rVV10": 0.11, "rev-vdW-DF2": 0.07}, {"member": "C_Mo", "note": "HSE06's gap is 2.22 eV.", "HSE06": 0.24, "screened hybrid": 0.28, "r²SCAN+rVV10": 0.26, "rev-vdW-DF2": 0.29}, {"member": "N_Mo", "note": "HSE06's gap is 2.22 eV. At the charge -1, r²SCAN+rVV10 has another shape or spin than HSE06, and rev-vdW-DF2 starts from that.", "HSE06": 0.19, "screened hybrid": 0.18, "r²SCAN+rVV10": 0.04, "rev-vdW-DF2": 0.11}, {"member": "Na_Mo", "note": "HSE06's gap is 2.22 eV.", "HSE06": 0.02, "screened hybrid": 0.04, "r²SCAN+rVV10": 0.02, "rev-vdW-DF2": 0.07}, {"member": "Mg_Mo", "note": "HSE06's gap is 2.22 eV. At the charge 0, r²SCAN+rVV10 has another shape or spin than HSE06, and rev-vdW-DF2 starts from that.", "HSE06": -0.01, "screened hybrid": 0.02, "r²SCAN+rVV10": 0.05, "rev-vdW-DF2": 0.07}, {"member": "Al_Mo", "note": "HSE06's gap is 2.22 eV. At the charge -1, r²SCAN+rVV10 has another shape or spin than HSE06, and rev-vdW-DF2 starts from that.", "HSE06": 0.15, "screened hybrid": 0.17, "r²SCAN+rVV10": 0.15, "rev-vdW-DF2": 0.08}, {"member": "Si_Mo", "note": "HSE06's gap is 2.22 eV.", "HSE06": 0.15, "screened hybrid": 0.19, "r²SCAN+rVV10": 0.16, "rev-vdW-DF2": 0.09}, {"member": "P_Mo", "note": "HSE06's gap is 2.22 eV.", "HSE06": 0.1, "screened hybrid": 0.15, "r²SCAN+rVV10": 0.12, "rev-vdW-DF2": 0.07}, {"member": "S_Mo", "note": "HSE06's gap is 2.22 eV.", "HSE06": 0.44, "screened hybrid": 0.46, "r²SCAN+rVV10": 0.49, "rev-vdW-DF2": 0.5}, {"member": "K_Mo", "note": "HSE06's gap is 2.22 eV. At the charge 0 the same atoms were 1.2 eV lower as another defect, in HSE06, which isn't counted.", "HSE06": -0.05, "screened hybrid": -0.03, "r²SCAN+rVV10": -0.04, "rev-vdW-DF2": 0.03}, {"member": "Ca_Mo", "note": "HSE06's gap is 2.22 eV.", "HSE06": -0.05, "screened hybrid": -0.04, "r²SCAN+rVV10": -0.03, "rev-vdW-DF2": -0.06}, {"member": "Sc_Mo", "note": "HSE06's gap is 2.22 eV.", "HSE06": -0.08, "screened hybrid": -0.08, "r²SCAN+rVV10": -0.12, "rev-vdW-DF2": -0.18}, {"member": "Ti_Mo", "note": "HSE06's gap is 2.22 eV.", "HSE06": -0.2, "screened hybrid": -0.18, "r²SCAN+rVV10": -0.18, "rev-vdW-DF2": -0.2}, {"member": "V_Mo", "note": "HSE06's gap is 2.22 eV.", "HSE06": -0.34, "screened hybrid": -0.33, "r²SCAN+rVV10": -0.27, "rev-vdW-DF2": -0.33}, {"member": "Cr_Mo", "note": "HSE06's gap is 2.22 eV.", "HSE06": 0.67, "screened hybrid": 0.77, "r²SCAN+rVV10": 0.79, "rev-vdW-DF2": 0.99}, {"member": "Fe_Mo", "note": "HSE06's gap is 2.22 eV.", "HSE06": 0.34, "screened hybrid": 0.39, "r²SCAN+rVV10": 0.47, "rev-vdW-DF2": 0.72}, {"member": "Co_Mo", "note": "HSE06's gap is 2.22 eV.", "HSE06": 0.27, "screened hybrid": 0.3, "r²SCAN+rVV10": 0.38, "rev-vdW-DF2": 0.62}, {"member": "Ni_Mo", "note": "HSE06's gap is 2.22 eV. At the charge -1, r²SCAN+rVV10 has another shape or spin than HSE06, and rev-vdW-DF2 starts from that.", "HSE06": 0.22, "screened hybrid": 0.37, "r²SCAN+rVV10": 0.39, "rev-vdW-DF2": 0.36}, {"member": "Cu_Mo", "note": "HSE06's gap is 2.22 eV.", "HSE06": 0.22, "screened hybrid": 0.27, "r²SCAN+rVV10": 0.21, "rev-vdW-DF2": 0.18}, {"member": "Zn_Mo", "note": "HSE06's gap is 2.22 eV.", "HSE06": 0.04, "screened hybrid": 0.06, "r²SCAN+rVV10": 0.06, "rev-vdW-DF2": 0.15}, {"member": "Ga_Mo", "note": "HSE06's gap is 2.22 eV.", "HSE06": 0.22, "screened hybrid": 0.24, "r²SCAN+rVV10": 0.21, "rev-vdW-DF2": 0.15}, {"member": "Ge_Mo", "note": "HSE06's gap is 2.22 eV.", "HSE06": 0.04, "screened hybrid": 0.07, "r²SCAN+rVV10": 0.05, "rev-vdW-DF2": 0.03}, {"member": "As_Mo", "note": "HSE06's gap is 2.22 eV.", "HSE06": -0.01, "screened hybrid": 0.04, "r²SCAN+rVV10": 0.03, "rev-vdW-DF2": 0.0}, {"member": "Sr_Mo", "note": "HSE06's gap is 2.22 eV.", "HSE06": -0.03, "screened hybrid": -0.01, "r²SCAN+rVV10": -0.01, "rev-vdW-DF2": -0.03}, {"member": "Y_Mo", "note": "HSE06's gap is 2.22 eV.", "HSE06": -0.1, "screened hybrid": -0.09, "r²SCAN+rVV10": -0.14, "rev-vdW-DF2": -0.21}, {"member": "Zr_Mo", "note": "HSE06's gap is 2.22 eV.", "HSE06": -0.23, "screened hybrid": -0.22, "r²SCAN+rVV10": -0.2, "rev-vdW-DF2": -0.22}, {"member": "Nb_Mo", "note": "HSE06's gap is 2.22 eV.", "HSE06": -0.46, "screened hybrid": -0.42, "r²SCAN+rVV10": -0.35, "rev-vdW-DF2": -0.38}, {"member": "Ru_Mo", "note": "HSE06's gap is 2.22 eV.", "HSE06": 1.01, "screened hybrid": 1.03, "r²SCAN+rVV10": 0.95, "rev-vdW-DF2": 0.97}, {"member": "Rh_Mo", "note": "HSE06's gap is 2.22 eV.", "HSE06": 0.51, "screened hybrid": 0.55, "r²SCAN+rVV10": 0.5, "rev-vdW-DF2": 0.44}, {"member": "Pd_Mo", "note": "HSE06's gap is 2.22 eV.", "HSE06": 0.5, "screened hybrid": 0.53, "r²SCAN+rVV10": 0.48, "rev-vdW-DF2": 0.48}, {"member": "Ag_Mo", "note": "HSE06's gap is 2.22 eV.", "HSE06": 0.37, "screened hybrid": 0.36, "r²SCAN+rVV10": 0.37, "rev-vdW-DF2": 0.52}, {"member": "In_Mo", "note": "HSE06's gap is 2.22 eV.", "HSE06": 0.25, "screened hybrid": 0.26, "r²SCAN+rVV10": 0.22, "rev-vdW-DF2": 0.13}, {"member": "Sn_Mo", "note": "HSE06's gap is 2.22 eV.", "HSE06": 0.14, "screened hybrid": 0.17, "r²SCAN+rVV10": 0.14, "rev-vdW-DF2": 0.08}, {"member": "Sb_Mo", "note": "HSE06's gap is 2.22 eV.", "HSE06": -0.03, "screened hybrid": 0.0, "r²SCAN+rVV10": -0.02, "rev-vdW-DF2": -0.04}, {"member": "Ba_Mo", "note": "HSE06's gap is 2.22 eV. At the charge 0 the same atoms were 1.9 eV lower as another defect, in HSE06, which isn't counted.", "HSE06": 0.13, "screened hybrid": 0.17, "r²SCAN+rVV10": 0.17, "rev-vdW-DF2": 0.15}, {"member": "La_Mo", "note": "HSE06's gap is 2.22 eV.", "HSE06": 0.0, "screened hybrid": 0.02, "r²SCAN+rVV10": -0.04, "rev-vdW-DF2": -0.15}, {"member": "Lu_Mo", "note": "HSE06's gap is 2.22 eV.", "HSE06": -0.09, "screened hybrid": -0.09, "r²SCAN+rVV10": -0.12, "rev-vdW-DF2": -0.19}, {"member": "Hf_Mo", "note": "HSE06's gap is 2.22 eV.", "HSE06": -0.21, "screened hybrid": -0.2, "r²SCAN+rVV10": -0.19, "rev-vdW-DF2": -0.2}, {"member": "Ta_Mo", "note": "HSE06's gap is 2.22 eV.", "HSE06": -0.44, "screened hybrid": -0.4, "r²SCAN+rVV10": -0.34, "rev-vdW-DF2": -0.37}, {"member": "W_Mo", "note": "No such level was found in or near the gap."}, {"member": "Re_Mo", "note": "HSE06's gap is 2.22 eV. At the charge -1 the carrier is lower when spread over the cell in r²SCAN+rVV10, where a higher state that holds it is counted.", "HSE06": 1.29, "screened hybrid": 1.31, "r²SCAN+rVV10": 1.22, "rev-vdW-DF2": 1.16}, {"member": "Os_Mo", "note": "HSE06's gap is 2.22 eV.", "HSE06": 1.16, "screened hybrid": 1.17, "r²SCAN+rVV10": 1.07, "rev-vdW-DF2": 1.08}, {"member": "Ir_Mo", "note": "HSE06's gap is 2.22 eV.", "HSE06": 0.65, "screened hybrid": 0.62, "r²SCAN+rVV10": 0.56, "rev-vdW-DF2": 0.53}, {"member": "Pt_Mo", "note": "HSE06's gap is 2.22 eV.", "HSE06": 0.51, "screened hybrid": 0.54, "r²SCAN+rVV10": 0.49, "rev-vdW-DF2": 0.48}, {"member": "Au_Mo", "note": "HSE06's gap is 2.22 eV. At the charge 0, r²SCAN+rVV10 has another shape or spin than HSE06, and rev-vdW-DF2 starts from that.", "HSE06": 0.44, "screened hybrid": 0.46, "r²SCAN+rVV10": 0.42, "rev-vdW-DF2": 0.42}, {"member": "Hg_Mo", "note": "HSE06's gap is 2.22 eV.", "HSE06": 0.2, "screened hybrid": 0.21, "r²SCAN+rVV10": 0.2, "rev-vdW-DF2": 0.24}, {"member": "Tl_Mo", "note": "HSE06's gap is 2.22 eV. At the charge -1, r²SCAN+rVV10 has another shape or spin than HSE06, and rev-vdW-DF2 starts from that.", "HSE06": 0.33, "screened hybrid": 0.35, "r²SCAN+rVV10": 0.32, "rev-vdW-DF2": 0.22}, {"member": "Pb_Mo", "note": "HSE06's gap is 2.22 eV. At the charge 0 the same atoms were 0.2 eV lower as another defect, in HSE06, which isn't counted.", "HSE06": 0.14, "screened hybrid": 0.17, "r²SCAN+rVV10": 0.13, "rev-vdW-DF2": 0.07}, {"member": "Bi_Mo", "note": "HSE06's gap is 2.22 eV.", "HSE06": 0.04, "screened hybrid": 0.06, "r²SCAN+rVV10": 0.03, "rev-vdW-DF2": -0.01}], "agreement": {"margin": 0.1, "all methods": {"on_each_member's_sign": {"agree": 28, "disagree": 0, "too_close_to_tell": 23}, "on_each_pair's_order": {"agree": 878, "disagree": 10, "too_close_to_tell": 387}}, "screened hybrid against HSE06": {"on_each_member's_sign": {"agree": 33, "disagree": 0, "too_close_to_tell": 18}, "on_each_pair's_order": {"agree": 984, "disagree": 0, "too_close_to_tell": 291}, "mean_difference": 0.0269, "mean_absolute_difference_as_percent_of_the_mean_size": 10.8, "mean_absolute_difference_in_changes_between_members_as_percent_of_their_mean_size": 6.9}, "r²SCAN+rVV10 against HSE06": {"on_each_member's_sign": {"agree": 32, "disagree": 0, "too_close_to_tell": 19}, "on_each_pair's_order": {"agree": 945, "disagree": 0, "too_close_to_tell": 330}, "mean_difference": 0.0106, "mean_absolute_difference_as_percent_of_the_mean_size": 15.2, "mean_absolute_difference_in_changes_between_members_as_percent_of_their_mean_size": 16.8}, "rev-vdW-DF2 against HSE06": {"on_each_member's_sign": {"agree": 29, "disagree": 0, "too_close_to_tell": 22}, "on_each_pair's_order": {"agree": 904, "disagree": 10, "too_close_to_tell": 361}, "mean_difference": 0.00941, "mean_absolute_difference_as_percent_of_the_mean_size": 29.3, "mean_absolute_difference_in_changes_between_members_as_percent_of_their_mean_size": 31.7}}}]}